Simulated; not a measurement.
{"formula": "Cs3TlF6", "space_group": "I4/mmm", "property": "relaxed structure and formation energy", "method": {"name": "r²SCAN", "program": "our DFT code", "known_error": "On oxides and halides in our tests, it missed measured formation enthalpies by 0.07 eV per atom and volumes by 1% on average. Its competing phases and elements may have used one too. Put on one zero, their energies agreed within 0.13 meV per atom in nine of ten, but about one magnetic run in fifty ended in another state."}, "notes": ["A learned potential took the relaxation's first steps, and DFT finished it. No distortion of lower symmetry was looked for, except any that an order of spins or orbitals brings, so the crystal may be unstable against one.", "The values with spin–orbit coupling rest on a further run, with no atom moved. All the others leave it out. In our tests on six compounds, our DFT code and VASP differed by 0.01 eV per atom on average in the coupling's effect on the formation energy.", "The hull is built from a list of measured and predicted phases of these elements, in the same method. Most of those were relaxed by a learned potential and then loosely by DFT, which in a few left the potential's cell as it was.", "Without spin–orbit coupling, which lowers free atoms of Tl, Pb, Bi and Po, the cohesive energy is too high.", "A label such as Cs1 counts that element's sites, in the structure's order.", "The formation energy is relative to bcc Cs, hcp Tl and F₂ molecules.", "A real form can lie above another if it is made at high pressure or temperature. DFT can also misrank two forms, as r²SCAN puts rutile above anatase, and hcp Co above bcc.", "The gap of a halide in r²SCAN is typically 25 to 35% too narrow, by our tests."], "caution": "Some of these results are doubtful; see the notes after them.", "values": {"formation_energy_eV_per_atom": -2.584, "energy_above_hull_meV_per_atom": 66, "cohesive_energy_eV_per_atom": 3.52, "band_gap_eV": 3.92, "gap_is_direct": false, "least_direct_gap_eV": 4.68, "density_g_per_cm3": 4.87, "volume_Å3_per_atom": 24.43, "magnetic_order": "none", "formation_energy_with_spin_orbit_eV_per_atom": -2.571, "band_gap_with_spin_orbit_eV": 3.9, "least_direct_gap_with_spin_orbit_eV": 4.65, "dimensions_of_bonding": 3, "is_polar": false, "nearest_neighbours_Å": {"Tl–F": 2.13, "Cs–F": 2.88}, "neighbours": {"Cs1": "10 F (2 at 2.88 and 8 at 3.68 Å, the nearest two 180° apart)", "Cs2": "8 F (4 at 2.89 and 4 at 3.46 Å)", "Tl": "6 F (4 at 2.13 and 2 at 2.27 Å) [TlF₆ octahedron]", "F1": "1 Tl at 2.27 Å and 5 Cs (1 at 2.88 and 4 at 3.46 Å)", "F2": "1 Tl at 2.13 Å and 4 Cs (2 at 2.89 and 2 at 3.68 Å)"}, "lowest_mixture_of_other_formulas": [{"formula": "Cs2TlF5", "space_group": "C2/m", "share_of_atoms": 0.8, "formation_energy_eV_per_atom": -2.58, "structure_is_by_analogy": true}, {"formula": "CsF", "space_group": "Fm-3m", "share_of_atoms": 0.2, "formation_energy_eV_per_atom": -2.856, "structure_is_from": "the Materials Project"}], "energy_above_that_mixture_meV_per_atom": 51}, "measured": ["Measured: volume 22.22 Å³/atom (diffraction)."], "structure": {"cell": {"a": 6.884, "c": 10.311}, "sites": [["Cs", "2a", 0, 0, 0], ["Cs", "4d", 0, 0.5, 0.25], ["Tl", "2b", 0, 0, 0.5], ["F", "4e", 0, 0, 0.2795], ["F", "8j", 0.1905, 0.5, 0]], "relaxed_in": "r²SCAN", "before_relaxation": {"source": "a calculated one from the Materials Project", "space_group": "I4/mmm", "cell": {"a": 6.86, "c": 10.337}, "sites": [["Cs", "2a", 0, 0, 0], ["Cs", "4d", 0, 0.5, 0.25], ["Tl", "2b", 0, 0, 0.5], ["F", "4e", 0, 0, 0.2792], ["F", "8j", 0.1892, 0.5, 0]]}}, "notes_on_the_results": {"notes": ["The crystal lies 66 meV per atom above another structure of this formula, one from OQMD in space group P2_1/c. That structure has a formation energy of −2.650 eV per atom and 23.5 Å³ per atom, and is listed with 20 atoms in its primitive cell. On its own mesh of k-points, that structure's gap is 4.5 eV in r²SCAN.", "The relaxed crystal is itself among the listed phases, one from the Materials Project, and the Materials Project or the COD lists a sample in its space group.", "No moments survive from a start with parallel spins.", "The band gap is indirect, from the zone-boundary point k = (0.5, 0.5, 0) to Γ. The least direct gap lies at a point near k = (0.13, 0.07, 0). Here k is in the reciprocal axes of the conventional cell."]}, "run_times": {"relaxation_and_ground_state": ["Our DFT code, r²SCAN single point, 3 runs (10 atoms): from 8 s (3×3×3 k-mesh) to 14 s (75 k-points, spin-polarised) on 4 vCPUs (AMD EPYC), summing to 31 s.", "Our DFT code, r²SCAN relaxation (10 atoms, 75 k-points, 5 steps): 10 s on 4 vCPUs (AMD EPYC).", "Our DFT code, r²SCAN single point with band energies, 2 runs (10 atoms, 75 k-points): 9 s (bands at 28 k-points) and 11 s (bands at 42 k-points) on 4 vCPUs (AMD EPYC).", "Our DFT code, r²SCAN+SOC single point with band energies (10 atoms, 3×3×3 k-mesh, bands at 10 k-points): 16 s on 4 vCPUs (AMD EPYC).", "Together these used 5.1 vCPU-minutes."]}}